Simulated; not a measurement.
{"formula": "DyCoIn5", "space_group": "P4/mmm", "property": "surface energy and work function", "of": {"face": "(1 0 0)", "terminations": ["DyCoIn2, with 3 In at 2.27 Å beneath it as cut", "3 In, with DyCoIn2 at 2.27 Å beneath it as cut"]}, "method": {"name": "r²SCAN on a slab", "program": "our DFT code", "known_error": "In our r²SCAN tests, work functions were 0.2 eV too low on average and up to 0.7 (37 faces of 16 crystals), and five elements' mean surface energies within 21% of measurement; compounds' are untested."}, "notes": ["The slab has no spin, so any moment that Co would take up at the face is left out.", "The surface stress is rough: in our test on one face of a metal, it went from 0.8 to 1.9 N/m with the mesh and the thickness.", "The cut breaks 17.8 In–In (3.21 to 3.22 Å), 11.9 Dy–In (3.21 to 3.22 Å) and 5.9 Co–In (2.68 Å) bonds per nm², for the two new faces together.", "The slab's two sides differ, so its energy and stress are their means, and any pair of numbers is in the order of the terminations.", "The slab is bare and stoichiometric. A learned potential (PET-OMat) chose its cut and starting positions, from which r²SCAN relaxed it, with its middle held. A reconstruction may have been missed, and no other thickness was tried.", "The remaining notes are on the crystal's structure and ground state.", "Dy is calculated as trivalent, with its 4f electrons held in the core, so their moment and levels are left out. Its PAW file is pslibrary's, regenerated with an added f projector that was set by agreement with VASP."], "values": {"mean_surface_energy_J_per_m2": 0.99, "work_function_eV": [4.06, 4.41], "mean_tensile_surface_stress_averaged_over_directions_N_per_m": 1.8, "outer_atoms_move_out_from_slab_middle_A": [{"Dy": -0.03, "Co": -0.14, "In": 0.21}, {"In": {"least": 0.06, "greatest": 0.21}}]}, "structure": {"cell": {"a": 4.537, "c": 7.435}, "sites": [["Dy", "1a", 0, 0, 0], ["Co", "1b", 0, 0, 0.5], ["In", "1c", 0.5, 0.5, 0], ["In", "4i", 0, 0.5, 0.3072]], "relaxed_in": "r²SCAN", "starting_structure": "a calculated one from the Materials Project", "slab": {"atoms": 21, "thickness_A": 13.6, "surface_cell": {"a": 4.54, "b": 7.44, "gamma": 90.0}}}, "ground_state": {"method": "r²SCAN", "program": "our DFT code", "energy_above_hull_meV_per_atom": 0, "magnetic_order_without_4f_moments": "none"}, "notes_on_the_results": {"notes": ["Another cut of this face gives 1.05 J/m²."]}, "run_times": {"this_property": ["The learned potential PET-OMat, first guess at the structure, which DFT may not use (7 atoms): 11 s on 4 vCPUs (AMD EPYC).", "The learned potential PET-OMat, screening and relaxations of candidate slabs, 3 runs (at most 112 atoms): from 41 s (1 face) to 4.3 min (13 faces) on 16 vCPUs, summing to 5.8 min.", "Our DFT code, r²SCAN relaxation in a fixed cell, 4 runs (cell with vacuum): from 28 s (14 atoms, 64 k-points, 4 steps) to 1.7 min (42 atoms, 24 k-points, 6 steps) on 16 vCPUs (Intel Xeon), summing to 4.7 min.", "Our DFT code, r²SCAN single point, 4 runs: from 32 s (14 atoms, 720 k-points) to 84 s (42 atoms, 48 k-points, cell with vacuum) on 16 vCPUs (Intel Xeon), summing to 3.9 min.", "Our DFT code, r²SCAN single point, 4 runs: from 32 s (7 atoms, 1,296 k-points) to 78 s (7 atoms, 1,458 k-points) on 4 vCPUs (Intel Xeon), summing to 3.9 min.", "Together these used 4.1 vCPU-hours.", "These runs were for 4 cuts of its faces together."]}}